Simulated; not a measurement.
{"formula": "CoBr2", "space_group": "P-3m1", "property": "the band gap in the modified Becke–Johnson potential, a semilocal stand-in for a hybrid", "method": {"name": "the mBJ potential, starting from the crystal as relaxed in r²SCAN+U+rVV10 (U = 2.3 eV on Co)", "program": "VASP 6.6.1", "run_in": "mBJ", "in_general": "Tran and Blaha's potential (2009) is made for gaps. It is self-consistent on the ground state's structure and magnetic order, without spin–orbit coupling. In our tests against measured gaps, it erred by 0.2 eV without bias for 29 common s–p semiconductors, where r²SCAN was 0.55 too low. mBJ averaged 0.7 too low for wide-gap insulators, 0.4 for empty d shells and 1.3 for copper(I). Open d shells can be far off. VASP gives the potential and its levels, and our own scripts find the band edges.", "caveats": ["The authors of mBJ fitted its two parameters to the measured band gaps of 23 solids, and this crystal may have been among them."]}, "structure": {"cell": {"a": 3.745, "c": 6.101}, "sites": [["Co", "1a", 0, 0, 0], ["Br", "2d", "1/3", "2/3", 0.2356]], "relaxed_in": "r²SCAN+U+rVV10 (U = 2.3 eV on Co)", "starting_structure": "a calculated one from the Materials Project"}, "values": {"band_gap_in_mBJ_in_eV": 3.22, "excess_of_the_least_direct_gap_over_the_band_gap_in_mBJ_in_eV": 0.05}, "notes_on_the_results": {"notes": ["Band gap in mBJ, by VASP, on the structure and in the magnetic order that r²SCAN+U+rVV10 gave: 3.22 eV, indirect. The least direct gap is 3.27 eV. That is in the zone of the magnetic cell, which is twice as large as the crystal's primitive cell and folds its bands. It has no U, but was started by a run in r²SCAN with one, in the ground state's filling of the d orbitals, and kept that filling.", "The potential's strength c, which follows from the cell's mean of |∇ρ|/ρ, is 1.32. Becke and Johnson's own potential has c = 1.", "Band gap in r²SCAN+U+rVV10 itself, by our DFT code in the ground state: 2.66 eV, direct.", "Moments within atomic spheres in mBJ: Co 2.70 μB (r²SCAN+U+rVV10 has 2.66)."]}, "run_times": {"this_calculation": ["VASP, mBJ ground state and band-edge search, including its r²SCAN+U start (6 atoms, 72 k-points, spin-polarised): 26 min on 16 vCPUs (AMD EPYC)."]}}